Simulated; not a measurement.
{"formula": "MnRu3", "space_group": "P6_3/mmc", "property": "optical response and colour of a metal", "method": {"name": "r²SCAN", "program": "dft", "known_error": "In our tests on 21 metals, its reflectance near 633 nm missed the measured one by 4 percentage points in the median, but by 19 to 28 in copper, TiN and AuAl₂, and in an earlier test by 38 in VN."}, "notes": ["The spectrum is that of independent particles, without local fields or spin–orbit coupling. The free electrons' damping isn't calculated, but taken as 0.1 eV. The transitions between bands are smeared by 0.1 eV, and their lifetimes, which would smooth peaks and dips, are left out.", "A reflectance is a flat surface's at normal incidence, and the colour is that of its mirror reflection in daylight. They and ε are means over polarisations. The film is free-standing and has that mean ε, and the sunlight is AM1.5G. The sphere is far smaller than the wavelength, and a value for a range is a mean over photon energy.", "These are the figures of the magnetic order that is given, and can change much with that order. The plasma energy and colour can be far off if the moments are false.", "The lowest plasmon is taken as the first energy at which ε₁ rises through zero with an ε₂ under 2, or under 5 if that zero is sharp. The strongest peak of energy loss can lie far higher. Over 8 eV ε₁ often grazes zero, so the plasmon can be many eV wide, and another zero could have counted. Its energy hasn't been tested against measurement.", "The remaining notes are on the crystal's structure and ground state.", "r²SCAN can give a metal moments that are too large, or that the real one lacks, and can choose the wrong order."], "caution": "The crystal's structure or ground state is in some doubt; see the notes after the results.", "structure": {"cell": {"a": 5.383, "c": 4.296}, "sites": [["Mn", "2c", "1/3", "2/3", 0.25], ["Ru", "6h", 0.8325, 0.665, 0.25]], "relaxed_in": "r²SCAN", "starting_structure": "a calculated one from the Materials Project"}, "values": {"unscreened_plasma_energy_of_free_electrons_eV": 5.43, "least_unscreened_plasma_energy_over_polarisations_eV": 5.27, "polarisation_of_plasmon_and_onset": "none, as they are those of the mean ε", "lowest_plasmon_eV": 10.25, "interband_onset_eV": null, "reflectance_percent": {"450 nm": 71, "550 nm": 68, "633 nm": 65, "650 nm": 64}, "permittivity_at_633_nm": {"ε1": 9.1, "ε2": 49}, "interband_ε2": {"0.5 eV": 72, "0.75 eV": 55, "1 eV": 52, "1.25 eV": 49, "1.5 eV": 52, "2 eV": 50, "3 eV": 33, "5 eV": 8.2}, "colour_CIELAB": {"L*": 86, "a*": -1, "b*": -2, "C*": 2}, "sunlight_absorbed_by_an_opaque_piece_percent": 32, "daylight_through_a_10_nm_film_percent": 7, "width_of_hyperbolic_range_eV": 0.0, "absorption_of_a_small_sphere_in_water_um2_per_um3": {"400 to 700 nm": 5.8, "700 to 1350 nm": 2.7}, "mean_interband_ε2_from_800_to_2500_nm": 54}, "ground_state": {"method": "r²SCAN", "program": "dft", "energy_above_hull_meV_per_atom": 35, "magnetic_order": "ferrimagnetic"}, "notes_on_the_results": {"notes": ["The free electrons' plasma energy is 5.43 eV (5.3 across c and 5.7 along c). The mean ε₁ first rises through zero at 0.89 eV, but with an ε₂ of 54 that is too damped to count as a plasmon. The lowest zero that is sharp, or has little loss, is the plasmon at 10.25 eV.", "The mean ε₂ of the transitions between bands is already over 1 at 0.3 eV, the lowest energy that is looked at, so no onset is given. A clear window, in which it stays under 1 just above the plasmon, is looked for only where the plasmon lies under 5 eV.", "At 633 nm, depending on the polarisation, it reflects 66% across c and 63% along c, a contrast of 3 points.", "The absorption of a small sphere of it in water has no strong, clear peak between 0.5 and 5 eV, but rises to 39 μm² per μm³ by 5 eV. The sphere's plasmon needs ε₁ near −3.5 and a small ε₂.", "From 0.80 eV to 1.09 eV, ε₁ is negative for one polarisation and positive for another, and that is the widest of several such stretches. But to count as hyperbolic it has to be larger in size than ε₂ in both, and no such range is 0.05 eV wide. Within that stretch it comes nearest at 0.95 eV, where ε is 12 + 57i across c and −10 + 49i along c.", "The remaining notes are on the crystal's structure and ground state.", "The ground state leaves out spin–orbit coupling, which is strong on Ru, and can change or remove the moments, and with them the order and any gap."]}, "run_times": {"this_property": ["r²SCAN single point with independent-particle optics (8 atoms, 972 k-points, 142 bands, k·p interpolation between the k-points, spin-polarised): 3.4 min on 4 vCPUs (AMD EPYC)."]}}